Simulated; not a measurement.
{"property": "migration barrier, by several methods", "host": "HfZrO4", "host_structure": "ordered ferroelectric", "defect": "interstitial B", "charge": 3, "unpaired_electrons": 0, "definition": "The highest point of the lowest path that was found on which the guest can travel without end in at least one direction, counted from the defect's lowest form (a form is a relaxed local minimum), at a fixed charge and spin. As for diffusion in equilibrium, the path needn't pass through that form, though a guest that starts there has to get out of it first. The guest may take a host atom's site while that atom stays beside it (within 3.3 Å for the lowest form, unless the path has a lower one, and about 4.7 Å on the way, or 0.3 Å more in the larger cell). It leaves out the energy to form the defect, and any trapping at others. That path is r²SCAN's, for travel along [1 0 0]. A rough first look in r²SCAN tried the charges +3, +1 and −1. This one was taken as the lowest of those over part of the gap. It needn't be the stable one at a given Fermi level.", "in_every_method": "The structures are r²SCAN's, in fixed supercells on the host's r²SCAN lattice, and the other methods' values are at those. A method shares the doubts of those that it builds on. There is no zero-point, thermal or spin–orbit term, and the two functionals have no added dispersion term. The values are for supercells with no spin polarisation, and a state with opposite moments on two parts of the defect can be lower. A charged cell has a uniform background, and no correction, which would nearly cancel in a barrier.", "check_against_measurements": "The only measured barriers of interstitials in oxides were of H, Li and He in TiO₂, SnO₂ and In₂O₃. The methods agreed far better with each other than with those. The search can miss a lower form or path, which no later method would mend, and a measured barrier can include trapping or be along a harder direction.", "methods": [{"method": "r²SCAN", "program": "dft", "how": "Plane-wave PAW DFT, on the host's r²SCAN lattice, with the supercell fixed and all atoms free. Forms were relaxed from many starts and joined by climbing-image elastic bands, in r²SCAN at 420 eV, in 96 sites with one mean-value k-point. The search then went on from its low forms and hops in 240 sites with the Γ point. In all it took 180 relaxations and 172 bands in r²SCAN. r²SCAN's barrier is from single points on the deciding structures, at 520 eV with one mean-value k-point. Those runs were made earlier, and aren't among the times below.", "known_error": "It missed 5 measured barriers in oxides by 0.42 eV on average (at worst 1.16 too low).", "barrier_eV": 0.84}, {"method": "HSE06", "program": "dft", "how": "r²SCAN's value, plus the change from r²SCAN to HSE06 in self-consistent single points, in 96 sites at 520 eV with one mean-value k-point.", "known_error": "It missed 5 measured barriers in oxides by 0.44 eV on average (at worst 1.17 too low).", "barrier_eV": 0.79}, {"method": "RPA+ on r²SCAN's orbitals", "program": "dft", "how": "r²SCAN's value, plus the change from r²SCAN to exact exchange with random-phase correlation and a local short-range correction, evaluated once on r²SCAN's orbitals. That is for the whole cell of 96 sites at 500 eV, without the cores' correlation, at the one k-point (½, ½, 0).", "known_error": "It missed 5 measured barriers in oxides by 0.47 eV on average (at worst 1.16 too low). Another k-point moved its change by up to 0.24 eV in a test with a small gap, and by 0.03 or less in four others.", "barrier_eV": 0.8, "each_run_with_its_scf": ["43.1 minutes on 32 vCPUs, with 31 GiB", "40.6 minutes on 32 vCPUs, with 31 GiB"]}, {"method": "RPA+ on HSE06's orbitals", "program": "dft", "how": "HSE06's value, plus the change from HSE06 to exact exchange with random-phase correlation and a local short-range correction, evaluated once on HSE06's orbitals. That is for the whole cell of 96 sites at 500 eV, without the cores' correlation, at the one k-point (½, ½, 0).", "known_error": "It missed 5 measured barriers in oxides by 0.47 eV on average (at worst 1.16 too low). Other k-points moved its change by up to 0.05 eV in five hops in Si and Ge.", "barrier_eV": 0.8, "each_run_with_its_scf": ["28.9 minutes on 60 vCPUs, with 45 GiB", "60.8 minutes on 60 vCPUs, with 45 GiB"]}, {"method": "CCSD(T) embedded in RPA+", "program": "dft", "how": "The value in RPA+ on HSE06's orbitals, plus the change when coupled cluster with singles, doubles and perturbative triples replaces it for 56 electrons on and around 1 B, 5 O and 2 Zr, in the same cell and at the same k-point. It keeps about 8 to 11 virtual natural orbitals for each occupied one, with an MP2 correction for more. The rest of the crystal stays in RPA+.", "known_error": "It missed 5 measured barriers in oxides by 0.46 eV on average (at worst 1.13 too low). A larger region or more virtual orbitals moved it by up to 0.03 eV in five simple closed-shell hops.", "barrier_eV": 0.77, "each_run_with_its_scf_and_rpa": ["98.2 minutes on 60 vCPUs, with 46 GiB", "133.5 minutes on 60 vCPUs, with 45 GiB"]}], "warnings_in_those_runs": {"correlation_precision": "With these settings, the correlated method runs partly below double precision."}, "structures": {"about": "r²SCAN's places in the smaller cell, in Å, of the atoms near the change, at the minimum and then at the saddle, where like atoms are paired by nearness. The saddle needn't lie beside the minimum, so the arrows needn't show a single hop, and an atom's periodic image may be nearer to the guest than the place that is shown. A star marks CCSD(T)'s region.", "unit_cell_ang": [[5.079, 0.0, 0.0], [0.0, 5.051, 0.0], [-0.016, 0.0, 5.266]], "supercell_ang": [[0.032, 0.0, -10.531], [0.016, -10.103, -5.266], [-10.141, 0.0, -5.266]], "atoms": ["B* 0.00 0.00 0.00 → -1.00 0.21 0.75", "O* 0.08 0.38 -1.31 → 0.10 0.33 -1.57", "O* 0.20 0.92 0.99 → 0.03 1.01 1.20", "O* -0.44 -1.26 0.35 → -0.67 -1.14 0.62", "O* -2.44 1.05 -0.14 → -1.98 0.87 0.00", "O* -2.47 0.33 2.47 → -2.32 0.35 2.39", "Zr* -2.07 -0.70 -1.15 → -1.85 -0.81 -1.28", "Zr* -1.84 2.08 1.67 → -1.85 2.28 1.78", "Hf 0.91 -0.73 2.25 → 0.93 -0.75 2.16", "Hf 0.89 2.32 -0.73 → 0.77 2.08 -0.75", "O 2.01 -1.61 0.63 → 1.97 -1.68 0.60", "O -3.04 -1.65 0.53 → -3.07 -1.64 0.48", "O 2.60 1.13 -0.17 → 2.54 1.05 -0.15", "O -0.55 -1.94 -2.21 → -0.49 -2.08 -2.17", "Hf 0.81 -3.02 -0.70 → 0.89 -3.09 -0.71", "O -0.49 3.38 0.41 → -0.52 3.38 0.42", "O 0.06 0.39 3.73 → 0.14 0.33 3.78"]}, "run_times": ["r²SCAN single point, in the DFT code, 2 runs (97 atoms): 14 to 15 s each on 16 vCPUs (AMD EPYC).", "HSE06 single point, in the DFT code, 2 runs (97 atoms): 67 to 68 s each on 16 vCPUs (AMD EPYC).", "RPA+ single point on r²SCAN's orbitals, in the DFT code, 2 runs (97 atoms): 2,436 to 2,586 s each on 32 vCPUs (AMD EPYC).", "RPA+ single point on HSE06's orbitals, in the DFT code, with no result, 2 runs (97 atoms): 913 to 1,114 s each on 32 vCPUs (AMD EPYC).", "RPA+ single point on HSE06's orbitals, in the DFT code, 2 runs (97 atoms): 1,738 to 3,648 s each on 60 vCPUs (AMD EPYC, Intel Xeon).", "CCSD(T) within RPA+ single point on HSE06's orbitals, in the DFT code, with no result, 2 runs (97 atoms): 944 to 1,134 s each on 32 vCPUs (AMD EPYC).", "CCSD(T) within RPA+ single point on HSE06's orbitals, in the DFT code, 2 runs (97 atoms): 5,896 to 8,012 s each on 60 vCPUs (Intel Xeon)."]}